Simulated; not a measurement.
{"formula": "BaPb2HgF8", "space_group": "Pmmm", "property": "spin–orbit splittings at the band edges", "method": {"name": "r²SCAN with spin–orbit coupling", "program": "dft", "known_error": "In our tests on 11 semiconductors with no atom heavier than tellurium, r²SCAN's split-off energies were typically 5% under the measured ones (in Carrier and Wei, arXiv:cond-mat/0403409), while its gaps are usually too narrow, and its spin splittings have had only one test against measurement (Sakano et al., arXiv:1205.3005)."}, "notes": ["The bands, and so the gap, were made self-consistent with spin–orbit coupling, with no atom moved.", "The crystal has an inversion, which with time reversal keeps every level twofold, so no band's spins are split.", "Coordinates of k are in the reciprocal axes of the conventional cell.", "The remaining notes are on the crystal's structure and ground state.", "Without spin–orbit coupling, the gap in r²SCAN of a halide of Tl or Pb is typically about 10% too narrow."], "structure": {"cell": {"a": 4.212, "b": 5.879, "c": 8.276}, "sites": [["Ba", "1a", 0, 0, 0], ["Pb", "2t", 0.5, 0.5, 0.2644], ["Hg", "1c", 0, 0, 0.5], ["F", "2o", 0.5, 0.262, 0], ["F", "2p", 0.5, 0.2368, 0.5], ["F", "4u", 0, 0.2479, 0.2727]], "relaxed_in": "r²SCAN", "starting_structure": "a calculated one from the Alexandria database"}, "values": {"r²SCAN_gap_without_the_coupling_eV": 3.04, "r²SCAN_gap_with_the_coupling_eV": 2.96, "valence_top_at": "zone-boundary point k = (0.5, 0.5, 0.5)", "conduction_bottom_at": "zone-boundary point k = (0, 0.5, 0)", "valence_spin_splitting_meV": 0, "valence_spin_splitting_coefficient_α_eV_Å": 0, "conduction_spin_splitting_meV": 0, "conduction_spin_splitting_coefficient_α_eV_Å": 0}, "ground_state": {"method": "r²SCAN", "program": "dft", "energy_above_hull_meV_per_atom": 12, "magnetic_order": "none"}, "notes_on_the_results": {"notes": ["Without the coupling, neither edge is a threefold level that lies clear of the other bands, so no split-off energy is given."]}, "run_times": {"this_property": ["r²SCAN+SOC single point with band energies (12 atoms, 48 k-points, with a search for the band edges over many further k-points): 16 s on 16 vCPUs (Intel Xeon)."]}}